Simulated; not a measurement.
{"formula": "SrV6O11", "space_group": "P6_3/mmc", "property": "magnetic ground state among collinear orders", "method": {"name": "r²SCAN", "program": "dft", "known_error": "On oxides and halides that come out as metals without a U in our tests, it told rightly whether a magnet has a net moment or is an antiferromagnet in 25 of 44, and gave moments to 32 of 38 that have no magnetic order. Its competing phases and elements may have used one too. Put on one zero, their energies agreed within 0.13 meV per atom in nine of ten, but about one magnetic run in fifty ended in another state."}, "notes": ["The moments are spins alone, and a site's is that within a sphere whose radius is about 0.4 of its atom's shortest bond.", "A label such as V2 counts that element's sites, in the structure's order.", "The polarisation is averaged over about 0.1 eV.", "Without a U, r²SCAN can turn an insulating oxide or halide with moments into a metal.", "r²SCAN can give a metal moments that are too large, or that the real one lacks, and can choose the wrong order."], "caution": "Some of these results are doubtful; see the notes after them.", "structure": {"cell": {"a": 5.785, "c": 13.053}, "sites": [["Sr", "2c", "1/3", "2/3", 0.25], ["V", "2d", "1/3", "2/3", 0.75], ["V", "4e", 0, 0, 0.1475], ["V", "6g", 0.5, 0, 0], ["O", "4f", "1/3", "2/3", 0.5864], ["O", "6h", 0.8495, 0.699, 0.25], ["O", "12k", 0.1721, 0.3442, 0.0811]], "relaxed_in": "r²SCAN", "starting_structure": "a measured one from the Crystallography Open Database"}, "values": {"magnetic_order": "ferromagnetic", "kind_of_order_is_decided_in_this_method": true, "net_moment_μB_per_formula_unit": 10.0, "magnetisation_T": 0.62, "site_moments_μB": {"V2": 1.34, "V1": 1.32, "V3": 1.27, "O3": -0.04}, "spin_polarisation_at_fermi_level_percent": 100, "whole_band_gap_of_the_insulating_spin_eV": 3.48, "list_of_orders": [{"order": "parallel spins", "energy_meV_per_magnetic_atom": 0}, {"order": "spins opposed in none of the V2–V2 pairs at 2.68 Å, 2/3 of the V3–V3 pairs at 2.89 Å, none of the V1–V2 pairs at 3.60 Å and none of the V1–V1 pairs at 7.33 Å", "energy_meV_per_magnetic_atom": 30}, {"order": "spins opposed in all of the V2–V2 pairs at 2.68 Å, none of the V3–V3 pairs at 2.89 Å, half of the V1–V2 pairs at 3.60 Å and all of the V1–V1 pairs at 7.33 Å", "energy_meV_per_magnetic_atom": 33}]}, "ground_state": {"method": "r²SCAN", "program": "dft", "energy_above_hull_meV_per_atom": 0}, "notes_on_the_results": {"notes": ["By their coarse meshes of k-points, the list's energies can be several meV off.", "In r²SCAN+U the crystal comes out ferrimagnetic instead.", "The crystal's relaxation began in space group P6_3mc with 36 atoms in the primitive cell, and ended within 0.03 Å of the higher symmetry of space group P6_3/mmc.", "Learned potentials relaxed some other structures of this formula and put them higher, and DFT didn't calculate them, so one may still be lower.", "This is the lowest state found from 13 collinear starts. The list's distances and energies, per V, are from rougher runs with fewer k-points, on the structure relaxed from parallel spins. With the two compared states relaxed and with the full k-points, the best other state lies 17.7 meV per V higher. The list leaves out further states, from +34 up.", "The V ions lie on a symmetry axis and, by a rough count from the net moment, may have their d level partly filled, and no run started from a Jahn–Teller distortion that alternates from ion to ion. So r²SCAN could have missed a gap that needs such a distortion, or an order of the orbitals or charges.", "It is a half-metal, with its gap in the minority spin."]}}